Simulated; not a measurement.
{"material": "Tl(0001) on O-ended PtCoO₂(0001) (delafossite structure)", "family": "metal films on metallic oxides", "design": {"metal": "Tl(0001)", "substrate": "PtCoO2(0001):O"}, "interface": "Tl(0001) on O-ended PtCoO₂(0001) (delafossite structure)", "metal_structure": "hcp", "model": "A clean film on a clean face, at 0 K. It is strained to a common cell with at least six of its atoms to a layer, and never to a smaller one or a multiple of that, even where the two lattices match, so it usually meets the face at many different sites. The work of adhesion is the work to part them, or twice the metal's surface energy if that is less. The contact angle follows from it by the Young–Dupré equation.", "method": "r²SCAN+rVV10 with PAW at 450 eV, in the DFT code. The learned potential PET-MAD searched for the face's reconstruction and the film's placing, and DFT relaxed the lowest that it found, with the ceramic's lower half held and the film's outer layers rigid. There is no dipole correction. Each material's crystal and surface energy, and an insulator's band edges, were calculated once beforehand, and aren't among this design's timed runs.", "check_against_measurements": {"summary": "No measurement of wetting was found for these crystals, so the values are unchecked. On insulating oxides and halides, the same method's changes were 0.73 J/m² off, against 0.84 for predicting none.", "properties": {}}, "warnings": ["This face's ending names its highest atoms, or an ionic crystal's highest cation, which needn't make up its whole outer plane."], "caution": "Some of these results are doubtful; see the notes after them.", "work_of_adhesion_J_per_m2": 0.94, "work_to_part_J_per_m2": 2.45, "work_to_part_before_sides_relax_J_per_m2": 2.7, "work_to_part_by_PET_MAD_J_per_m2": 1.73, "contact_angle_degrees": 0, "metal_surface_energy_J_per_m2": 0.47, "ceramic_surface_energy_mean_of_both_faces_J_per_m2": 2.87, "first_layer_above_highest_ceramic_atom_angstrom": 2.17, "first_layer_to_nearest_ceramic_atom": {"Tl–Pt": {"least_angstrom": 5.99, "mean_angstrom": 6.21}, "Tl–O": {"least_angstrom": 2.38, "mean_angstrom": 2.44}, "Tl–Co": {"least_angstrom": 3.05, "mean_angstrom": 3.33}}, "in_the_top_angstrom_of_a_cell_of_the_bare_face": "1 O and 1 Co", "area_angstrom2": 89.0, "film_principal_strains": [-0.0316, -0.0316], "angle_as_laid_between_film_shortest_in_plane_bond_and_face_shortest_repeat_degrees": 13.9, "k_mesh": [3, 3, 1], "crystals": ["PtCoO₂ is indexed in R-3m, with a = 2.811 Å, c = 17.763 Å, as DFT relaxed it. It started from the Materials Project's entry mp-19210, which PET-MAD relaxed first."], "structure_relaxed_by_PET_MAD": {"cell_angstrom": [[-9.84, 2.435, 0.0], [2.811, -9.739, 0.0], [0.0, 0.0, 32.082]], "elements": ["Pt", "Pt", "Pt", "Pt", "Pt", "Pt", "Pt", "Pt", "Pt", "Pt", "Pt", "Pt", "Pt", "O", "O", "O", "O", "O", "O", "O", "O", "O", "O", "O", "O", "O", "Co", "Co", "Co", "Co", "Co", "Co", "Co", "Co", "Co", "Co", "Co", "Co", "Co", "O", "O", "O", "O", "O", "O", "O", "O", "O", "O", "O", "O", "O", "Pt", "Pt", "Pt", "Pt", "Pt", "Pt", "Pt", "Pt", "Pt", "Pt", "Pt", "Pt", "Pt", "O", "O", "O", "O", "O", "O", "O", "O", "O", "O", "O", "O", "O", "Co", "Co", "Co", "Co", "Co", "Co", "Co", "Co", "Co", "Co", "Co", "Co", "Co", "O", "O", "O", "O", "O", "O", "O", "O", "O", "O", "O", "O", "O", "Tl", "Tl", "Tl", "Tl", "Tl", "Tl", "Tl", "Tl", "Tl", "Tl", "Tl", "Tl", "Tl", "Tl", "Tl", "Tl", "Tl", "Tl", "Tl", "Tl", "Tl", "Tl", "Tl", "Tl", "Tl", "Tl", "Tl", "Tl", "Tl", "Tl", "Tl", "Tl", "Tl", "Tl", "Tl", "Tl"], "positions_angstrom": [[-2.809, -6.499, 5.5], [-4.215, -4.064, 5.5], [-5.621, -1.63, 5.5], [-7.026, 0.805, 5.5], [0.002, -6.499, 5.5], [-1.404, -4.064, 5.5], [-2.809, -1.63, 5.5], [-4.215, 0.805, 5.5], [-7.026, -4.064, 5.5], [-8.432, -1.63, 5.5], [0.002, -1.63, 5.5], [1.408, -8.934, 5.5], [-5.621, -6.499, 5.5], [-2.811, -6.492, 7.541], [-4.216, -4.057, 7.541], [-5.622, -1.623, 7.541], [-7.028, 0.812, 7.541], [0.001, -6.492, 7.541], [-1.405, -4.057, 7.541], [-2.811, -1.623, 7.541], [-4.216, 0.812, 7.541], [-7.028, -4.057, 7.541], [-8.433, -1.623, 7.541], [0.001, -1.623, 7.541], [1.406, -8.927, 7.541], [-5.622, -6.492, 7.541], [-4.216, -7.304, 8.509], [-5.622, -4.869, 8.509], [-7.028, -2.434, 8.509], [-8.433, 0.0, 8.509], [-1.405, -7.304, 8.509], [-2.811, -4.869, 8.509], [-4.216, -2.434, 8.509], [-5.622, 0.0, 8.509], [1.406, -7.304, 8.509], [0.001, -4.869, 8.509], [-1.405, -2.434, 8.509], [-2.811, 0.0, 8.509], [-7.028, -7.304, 8.509], [-4.217, -5.681, 9.483], [-5.623, -3.246, 9.483], [-7.028, -0.812, 9.483], [-8.434, 1.623, 9.483], [-1.406, -5.681, 9.483], [-2.811, -3.246, 9.483], [-4.217, -0.812, 9.483], [-2.811, -8.116, 9.483], [1.406, -5.681, 9.483], [0.0, -3.246, 9.483], [-1.406, -0.812, 9.483], [0.0, -8.116, 9.483], [-7.028, -5.681, 9.483], [-4.218, -5.688, 11.486], [-5.631, -3.253, 11.486], [-7.035, -0.818, 11.49], [-8.437, 1.616, 11.491], [-1.409, -5.685, 11.489], [-2.815, -3.248, 11.486], [-4.223, -0.817, 11.489], [-2.815, -8.122, 11.49], [1.4, -5.688, 11.49], [-0.004, -3.25, 11.491], [-1.41, -0.816, 11.491], [-0.004, -8.121, 11.49], [-7.032, -5.688, 11.489], [-4.215, -5.69, 13.477], [-5.634, -3.258, 13.476], [-7.037, -0.822, 13.486], [-8.435, 1.614, 13.487], [-1.41, -5.683, 13.483], [-2.817, -3.245, 13.478], [-4.226, -0.82, 13.483], [-2.815, -8.123, 13.485], [1.4, -5.691, 13.485], [-0.005, -3.25, 13.487], [-1.411, -0.817, 13.486], [-0.004, -8.123, 13.484], [-7.029, -5.692, 13.483], [-2.813, -6.498, 14.454], [-4.223, -4.064, 14.432], [-5.632, -1.637, 14.45], [-7.032, 0.801, 14.46], [-0.007, -6.499, 14.455], [-1.415, -4.059, 14.453], [-2.821, -1.628, 14.456], [-4.223, 0.803, 14.454], [-7.033, -4.07, 14.454], [-8.443, -1.632, 14.461], [-0.004, -1.628, 14.461], [1.402, -8.934, 14.454], [-5.621, -6.499, 14.452], [-4.214, -7.314, 15.421], [-5.622, -4.878, 15.424], [-7.038, -2.447, 15.419], [-8.439, -0.008, 15.414], [-1.406, -7.319, 15.434], [-2.817, -4.872, 15.423], [-4.226, -2.442, 15.426], [-5.622, -0.011, 15.42], [1.392, -7.312, 15.434], [-0.012, -4.878, 15.419], [-1.412, -2.434, 15.42], [-2.814, 0.003, 15.434], [-7.031, -7.305, 15.42], [0.043, -8.168, 17.484], [-1.8, -1.677, 17.673], [-6.522, -6.52, 17.65], [-0.912, -4.943, 17.659], [-8.402, -0.049, 17.801], [-3.246, -7.397, 17.638], [-7.471, -3.274, 17.649], [-5.081, -0.887, 17.622], [-4.171, -4.122, 17.47], [-1.786, -8.697, 20.939], [-3.664, -2.208, 20.939], [1.488, -9.509, 20.934], [-2.738, -5.458, 20.938], [-0.391, -3.022, 20.964], [-5.079, -7.885, 20.957], [0.55, -6.256, 20.935], [-6.942, -1.386, 20.951], [-6.012, -4.634, 20.938], [0.076, -8.177, 23.824], [-1.798, -1.684, 23.824], [-6.484, -6.554, 23.824], [-0.861, -4.931, 23.824], [-8.358, -0.061, 23.824], [-3.204, -7.366, 23.824], [-7.421, -3.308, 23.824], [-5.078, -0.873, 23.824], [-4.141, -4.119, 23.824], [-1.798, -8.718, 26.582], [-3.672, -2.226, 26.582], [1.482, -9.53, 26.582], [-2.735, -5.472, 26.582], [-0.392, -3.037, 26.582], [-5.078, -7.906, 26.582], [0.545, -6.283, 26.582], [-6.952, -1.414, 26.582], [-6.015, -4.66, 26.582]]}, "structure_relaxed_by_DFT": {"cell_angstrom": [[-9.84, 2.435, 0.0], [2.811, -9.739, 0.0], [0.0, 0.0, 32.082]], "elements": ["Pt", "Pt", "Pt", "Pt", "Pt", "Pt", "Pt", "Pt", "Pt", "Pt", "Pt", "Pt", "Pt", "O", "O", "O", "O", "O", "O", "O", "O", "O", "O", "O", "O", "O", "Co", "Co", "Co", "Co", "Co", "Co", "Co", "Co", "Co", "Co", "Co", "Co", "Co", "O", "O", "O", "O", "O", "O", "O", "O", "O", "O", "O", "O", "O", "Pt", "Pt", "Pt", "Pt", "Pt", "Pt", "Pt", "Pt", "Pt", "Pt", "Pt", "Pt", "Pt", "O", "O", "O", "O", "O", "O", "O", "O", "O", "O", "O", "O", "O", "Co", "Co", "Co", "Co", "Co", "Co", "Co", "Co", "Co", "Co", "Co", "Co", "Co", "O", "O", "O", "O", "O", "O", "O", "O", "O", "O", "O", "O", "O", "Tl", "Tl", "Tl", "Tl", "Tl", "Tl", "Tl", "Tl", "Tl", "Tl", "Tl", "Tl", "Tl", "Tl", "Tl", "Tl", "Tl", "Tl", "Tl", "Tl", "Tl", "Tl", "Tl", "Tl", "Tl", "Tl", "Tl", "Tl", "Tl", "Tl", "Tl", "Tl", "Tl", "Tl", "Tl", "Tl"], "positions_angstrom": [[-2.809, -6.499, 5.5], [-4.215, -4.064, 5.5], [-5.621, -1.63, 5.5], [-7.026, 0.805, 5.5], [0.002, -6.499, 5.5], [-1.404, -4.064, 5.5], [-2.809, -1.63, 5.5], [-4.215, 0.805, 5.5], [-7.026, -4.064, 5.5], [-8.432, -1.63, 5.5], [0.002, -1.63, 5.5], [1.408, -8.934, 5.5], [-5.621, -6.499, 5.5], [-2.811, -6.492, 7.541], [-4.216, -4.057, 7.541], [-5.622, -1.623, 7.541], [-7.028, 0.812, 7.541], [0.001, -6.492, 7.541], [-1.405, -4.057, 7.541], [-2.811, -1.623, 7.541], [-4.216, 0.812, 7.541], [-7.028, -4.057, 7.541], [-8.433, -1.623, 7.541], [0.001, -1.623, 7.541], [1.406, -8.927, 7.541], [-5.622, -6.492, 7.541], [-4.216, -7.304, 8.509], [-5.622, -4.869, 8.509], [-7.028, -2.434, 8.509], [-8.433, 0.0, 8.509], [-1.405, -7.304, 8.509], [-2.811, -4.869, 8.509], [-4.216, -2.434, 8.509], [-5.622, 0.0, 8.509], [1.406, -7.304, 8.509], [0.001, -4.869, 8.509], [-1.405, -2.434, 8.509], [-2.811, 0.0, 8.509], [-7.028, -7.304, 8.509], [-4.217, -5.681, 9.483], [-5.623, -3.246, 9.483], [-7.028, -0.812, 9.483], [-8.434, 1.623, 9.483], [-1.406, -5.681, 9.483], [-2.811, -3.246, 9.483], [-4.217, -0.812, 9.483], [-2.811, -8.116, 9.483], [1.406, -5.681, 9.483], [0.0, -3.246, 9.483], [-1.406, -0.812, 9.483], [0.0, -8.116, 9.483], [-7.028, -5.681, 9.483], [-4.214, -5.681, 11.481], [-5.624, -3.246, 11.481], [-7.029, -0.812, 11.482], [-8.432, 1.624, 11.482], [-1.406, -5.679, 11.483], [-2.811, -3.242, 11.481], [-4.217, -0.812, 11.483], [-2.81, -8.115, 11.483], [1.405, -5.681, 11.483], [0.0, -3.244, 11.482], [-1.405, -0.809, 11.483], [0.001, -8.114, 11.484], [-7.026, -5.68, 11.483], [-4.212, -5.681, 13.468], [-5.626, -3.248, 13.468], [-7.029, -0.813, 13.471], [-8.43, 1.625, 13.471], [-1.407, -5.677, 13.473], [-2.812, -3.24, 13.469], [-4.218, -0.813, 13.472], [-2.808, -8.114, 13.472], [1.404, -5.682, 13.472], [-0.001, -3.243, 13.471], [-1.406, -0.808, 13.473], [0.001, -8.114, 13.473], [-7.024, -5.68, 13.472], [-2.809, -6.49, 14.444], [-4.217, -4.056, 14.429], [-5.622, -1.626, 14.44], [-7.026, 0.811, 14.445], [-0.002, -6.491, 14.445], [-1.409, -4.054, 14.442], [-2.813, -1.621, 14.446], [-4.215, 0.811, 14.444], [-7.027, -4.059, 14.443], [-8.435, -1.622, 14.444], [0.002, -1.62, 14.445], [1.408, -8.924, 14.444], [-5.618, -6.489, 14.441], [-4.212, -7.306, 15.416], [-5.62, -4.868, 15.428], [-7.032, -2.436, 15.414], [-8.433, 0.001, 15.405], [-1.402, -7.312, 15.438], [-2.813, -4.867, 15.427], [-4.217, -2.434, 15.43], [-5.616, -0.001, 15.416], [1.397, -7.301, 15.436], [-0.004, -4.87, 15.414], [-1.404, -2.428, 15.413], [-2.806, 0.01, 15.434], [-7.027, -7.298, 15.414], [0.052, -8.172, 17.473], [-1.817, -1.622, 17.638], [-6.45, -6.555, 17.628], [-0.906, -4.885, 17.637], [-8.38, -0.065, 17.782], [-3.17, -7.387, 17.597], [-7.491, -3.344, 17.604], [-5.121, -0.909, 17.6], [-4.163, -4.108, 17.476], [-1.787, -8.73, 20.673], [-3.676, -2.223, 20.691], [1.488, -9.499, 20.679], [-2.761, -5.473, 20.683], [-0.42, -3.023, 20.718], [-5.069, -7.899, 20.709], [0.513, -6.276, 20.679], [-6.958, -1.424, 20.707], [-6.019, -4.642, 20.688], [0.075, -8.169, 23.542], [-1.8, -1.677, 23.542], [-6.485, -6.546, 23.542], [-0.862, -4.923, 23.542], [-8.359, -0.054, 23.542], [-3.205, -7.358, 23.542], [-7.422, -3.3, 23.542], [-5.079, -0.865, 23.542], [-4.142, -4.112, 23.542], [-1.8, -8.711, 26.301], [-3.674, -2.218, 26.301], [1.48, -9.522, 26.301], [-2.737, -5.464, 26.301], [-0.394, -3.03, 26.301], [-5.079, -7.899, 26.301], [0.543, -6.276, 26.301], [-6.954, -1.406, 26.301], [-6.016, -4.653, 26.301]]}, "work_of_adhesion_is_capped": "The calculated work to part is larger than the metal's own work of cohesion, so the work of adhesion is the latter. The work to part is the interface's, and a margin of under about 0.1 J/m² doesn't settle which would break first.", "notes_on_the_results": {"known_limit": "The work to part is the strained film's, while the metal's surface energy is the unstrained one. The contact angle, the cap on the work of adhesion and any interface energy therefore mix the two, and may be biased where the strain changes the film's area by over 5%, as it does in this cell. The size of that bias wasn't calculated. There is no Hubbard U, and no spin unless the metal is a magnet, so the oxide's metal ions at the cut face may be poorly described. "}, "run_times": ["search of a film's placings with PET-MAD (140 atoms): 62 s on 16 vCPUs (AMD EPYC).", "r²SCAN+rVV10 relaxation of a slab, 5 runs (36 to 140 atoms): 23 to 622 s each on 16 vCPUs (AMD EPYC, Intel Xeon)."]}